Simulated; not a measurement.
{"formula": "HgPSe2S", "space_group": "P-1", "property": "relaxed structure and formation energy", "method": {"name": "r²SCAN+rVV10", "program": "dft", "known_error": "On crystals of molecules or chains in our tests, it missed measured formation enthalpies by 0.07 eV per atom and volumes by 3% on average. Its competing phases and elements may have used any of our builds. Put on one zero, their energies agreed within 0.13 meV per atom in nine of ten, but about one magnetic run in fifty ended in another state."}, "notes": ["The values with spin–orbit coupling rest on a further run, with no atom moved. All the others leave it out.", "The hull is built from a list of measured and predicted phases of these elements, in the same method. Most of those were relaxed by a learned potential and then loosely by DFT, which in a few left the potential's cell as it was.", "A label such as Se1 counts that element's sites, in the structure's order.", "Our list of phases has no other structure of this formula, so none was compared.", "The gap in r²SCAN+rVV10 is typically 20 to 30% too narrow, by our tests."], "caution": "Some of these results are doubtful; see the notes after them.", "values": {"formation_energy_eV_per_atom": -0.229, "energy_above_hull_meV_per_atom": 0, "cohesive_energy_eV_per_atom": 2.78, "band_gap_eV": 1.64, "gap_is_direct": false, "least_direct_gap_eV": 2.01, "density_g_per_cm3": 5.47, "volume_Å3_per_atom": 25.6, "magnetic_order": "none", "formation_energy_with_spin_orbit_eV_per_atom": -0.23, "band_gap_with_spin_orbit_eV": 1.63, "least_direct_gap_with_spin_orbit_eV": 2.0, "dimensions_of_bonding": 1, "is_polar": false, "nearest_neighbours_Å": {"P–S": 1.97, "P–Se": 2.22, "Hg–Se": 2.55}, "neighbours": {"Hg": "4 Se (2 at 2.55, 1 at 3.19 and 1 at 3.28 Å, the nearest two 174° apart) and 2 S at 3.02 and 3.07 Å", "P": "1 S at 1.97 Å, 2 Se at 2.22 Å and 1 P at 2.29 Å", "Se1": "1 P at 2.22 Å and 2 Hg at 2.55 and 3.19 Å", "Se2": "1 P at 2.22 Å and 2 Hg at 2.55 and 3.28 Å", "S": "1 P at 1.97 Å and 2 Hg at 3.02 and 3.07 Å"}, "shortest_distances_of_other_pairs_Å": {"Hg–Hg": 3.43}, "lowest_mixture_of_other_formulas": [{"formula": "Hg2P2Se6", "space_group": "C2/c", "share_of_atoms": 0.5, "formation_energy_eV_per_atom": -0.188, "structure_is_from": "the Materials Project"}, {"formula": "HgPSeS2", "space_group": "P-1", "share_of_atoms": 0.5, "formation_energy_eV_per_atom": -0.258, "structure_is_from": "OQMD"}], "energy_above_that_mixture_meV_per_atom": -6}, "structure": {"cell": {"a": 6.336, "b": 6.812, "c": 7.271, "alpha": 97.77, "beta": 104.84, "gamma": 117.86}, "sites": [["Hg", "2i", 0.1453, 0.2873, 0.5082], ["P", "2i", 0.4397, 0.9426, 0.3299], ["Se", "2i", 0.2615, 0.7776, 0.7439], ["Se", "2i", 0.5761, 0.3914, 0.7526], ["S", "2i", 0.1013, 0.9012, 0.2005]], "relaxed_in": "r²SCAN+rVV10", "before_relaxation": {"source": "a calculated one from the Open Quantum Materials Database", "space_group": "P-1", "cell": {"a": 6.507, "b": 6.601, "c": 7.676, "alpha": 95.83, "beta": 106.34, "gamma": 118.09}, "sites": [["Hg", "2i", 0.132, 0.2537, 0.355], ["P", "2i", 0.4502, 0.9409, 0.3383], ["Se", "2i", 0.2904, 0.7521, 0.7417], ["Se", "2i", 0.4899, 0.3642, 0.7149], ["S", "2i", 0.0924, 0.849, 0.2047]]}}, "notes_on_the_results": {"notes": ["DFT reaches this structure both by itself and after a learned potential has taken the relaxation's first steps. No distortion of lower symmetry was looked for, except any that an order of spins or orbitals brings, so the crystal may be unstable against one.", "The crystal's relaxation moved far from the starting structure.", "Through its 4 Se and 2 S, Hg shares edges with 3 Hg, and corners with 6 P. Through its 2 Se and 1 S, P shares corners with 6 Hg.", "The strongest bonds, judged by their lengths, form chains, and the shortest contact between those is Hg–Se at 3.19 Å.", "The formation energy is relative to solid Hg, black P (measured enthalpies usually start from red P or else from white P, which lies higher), trigonal Se and orthorhombic S₈.", "No moments survive from a start with parallel spins.", "The band gap is indirect, from the zone-boundary point k = (0, 0, 0.5) to Γ. The least direct gap lies at a point near k = (−0.03, 0.09, 0.07). Here k is in the reciprocal axes of the conventional cell."]}, "run_times": {"relaxation_and_ground_state": ["The learned potential PET-MAD, first guess at the structure, which DFT may not use (10 atoms): 16 s on 4 vCPUs (AMD EPYC).", "r²SCAN+rVV10 single point, 2 runs (10 atoms, 48 k-points, spin-polarised): 8 to 10 s each on 16 vCPUs (Intel Xeon).", "r²SCAN+rVV10 single point (10 atoms, 3×3×3 k-mesh): 12 s on 4 vCPUs (Intel Xeon).", "r²SCAN+rVV10 relaxation, 4 runs (10 atoms): from 6 s (3×3×3 k-mesh, 4 steps) to 60 s (48 k-points, 12 steps) on 16 vCPUs, summing to 94 s.", "r²SCAN+rVV10 single point with band energies, 2 runs (10 atoms, 48 k-points): 8 s (bands at 74 k-points) and 23 s (bands at 154 k-points) on 16 vCPUs.", "r²SCAN+rVV10 single point with band energies, 2 runs (10 atoms, 48 k-points, bands at 15 k-points): 19 to 23 s each on 4 vCPUs (Intel Xeon).", "r²SCAN+rVV10+SOC single point with band energies (10 atoms, 3×3×3 k-mesh, bands at 15 k-points): 8 s on 16 vCPUs (AMD EPYC).", "Together these used 45 vCPU-minutes."]}}